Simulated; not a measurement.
{"formula": "CsLiRuF6", "space_group": "P312", "property": "band gap", "method": {"name": "HSE06, without phonons or spin–orbit coupling", "program": "dft", "known_error": "In our one test on a magnet of a 4d or 5d metal HSE06's gap was about 2 eV wider than the measured one, and in 44 magnetic insulators of 3d metals it missed by 0.7 eV on average."}, "notes": ["The least direct gap is taken within one spin.", "HSE06's band edges were sought on its k-mesh, at points where the ground state's bands lie at or near their edges, and where its own levels pointed to a narrower gap. So a place that symmetry doesn't fix is usually taken from those bands, and is only rough.", "Excitations within a partly filled d shell can absorb light far below this gap.", "Coordinates of k are in the reciprocal axes of the conventional cell.", "The remaining notes are on the crystal's structure and ground state.", "r²SCAN can choose the wrong magnetic order, or give one to a crystal that really has none."], "caution": "The crystal's structure or ground state is in some doubt; see the notes after the results.", "structure": {"cell": {"a": 5.287, "c": 6.569}, "sites": [["Cs", "1a", 0, 0, 0], ["Li", "1d", "1/3", "2/3", 0.5], ["Ru", "1f", "2/3", "1/3", 0.5], ["F", "6l", 0.3788, 0.0152, 0.6625]], "relaxed_in": "r²SCAN", "starting_structure": "a calculated one from the Alexandria database"}, "values": {"band_gap_eV": 2.56, "gap_type": "indirect, but nearly direct", "valence_top_at": "near k = (0.66, −0.33, 0.12)", "conduction_bottom_at": "M", "least_direct_gap_eV": 2.57, "least_direct_gap_at": "M"}, "ground_state": {"method": "r²SCAN", "program": "dft", "energy_above_hull_meV_per_atom": 32, "band_gap_eV": 0.72, "magnetic_order": "ferromagnetic", "kind_of_order_is_decided_in_this_method": false}, "notes_on_the_results": {"notes": ["Both edges belong to the minority spin.", "The remaining notes are on the crystal's structure and ground state.", "The magnetic order is undecided, since the lowest states are too close to rank with confidence.", "The ground state leaves out spin–orbit coupling, which is strong on Ru, and can change or remove the moments, and with them the order and any gap."]}, "run_times": {"this_property": ["HSE06 single point with band energies (9 atoms, 4×4×4 k-mesh, bands at 2 k-points, spin-polarised): 50 s on 16 vCPUs (Intel Xeon)."]}}